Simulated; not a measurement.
{"formula": "CsRuH2Cl8", "space_group": "C2/m", "property": "Mössbauer parameters", "of": {"nucleus": "99Ru"}, "method": {"name": "r²SCAN+rVV10", "program": "dft", "known_error": "In our tests its isomer shifts missed 11 measured ones by 0.06 mm/s on average, of a range of 1.9."}, "notes": ["The parameters are for atoms at rest. Velocities are for the γ ray of 89.4 keV. The coupling is eQVzz, for the excited level's tabulated quadrupole moment Q of +231 mb (Stone, IAEA, INDC(NDS)-0833, 2021).", "The hyperfine field rests on the calculated magnetic order, leaves out its orbital and dipolar parts, which can be as large, and isn't given as a value. In our tests on two oxides, with parallel spins, it was 0.9 and 2.9 times the measured one.", "The isomer shift is against Ru metal, from the density at the nucleus by a straight line that is fitted to the measured shifts of 11 sites. Four of those are complex ions, which we calculated in salts of our own choice. We haven't compared this nucleus's calculated couplings with measured ones.", "The gradients are those of the magnetic state, whose order, uneven filling of the orbitals or slight distortion can give a site a gradient or an asymmetry that the structure's symmetry forbids.", "The gradient at Ru depends on how its open d shell is filled, which spin–orbit coupling, left out here, can change. In our tests on four salts of Fe with nearly degenerate d orbitals, the splittings were mostly 1.6 to 3 times too large.", "The remaining notes are on the crystal's structure and ground state.", "Without a U, the gap in r²SCAN+rVV10 of a compound with moments on an open d shell can be several times too narrow.", "r²SCAN+rVV10 can choose the wrong magnetic order, or give one to a crystal that really has none."], "caution": "The crystal's structure or ground state is in some doubt; see the notes after the results.", "values": {"sites": {"Ru": {"isomer_shift_mm_per_s": -0.15, "quadrupole_coupling_mm_per_s": 0.11, "Vzz_1e21_V_per_m2": 1.37, "asymmetry": 0.37, "Vzz_axis": "along c", "contact_hyperfine_field_T": null}}}, "structure": {"cell": {"a": 10.468, "b": 6.725, "c": 9.126, "beta": 105.61}, "sites": [["Cs", "2a", 0, 0, 0], ["Ru", "2c", 0, 0, 0.5], ["H", "4i", 0.2882, 0, 0.7662], ["Cl", "4i", 0.2252, 0, 0.5224], ["Cl", "4i", 0.3274, 0, 0.9159], ["Cl", "8j", 0.0307, 0.2448, 0.6827]], "relaxed_in": "r²SCAN+rVV10", "starting_structure": "a calculated one from the Alexandria database"}, "ground_state": {"method": "r²SCAN+rVV10", "program": "dft", "energy_above_hull_meV_per_atom": 17, "magnetic_order": "antiferromagnetic"}, "notes_on_the_results": {"notes": ["At Ru the calculation gives a contact hyperfine field of size 42.1 T.", "By Löwdin's projections, Ru's d orbitals hold 6.39 electrons, and dxy + dx²−y² − (dxz + dyz)/2 − dz² is +0.03, with z along the axis of Vzz. These counts move charge from anions to cations, so they compare only between sites with like neighbours, and to about 0.03 electron. A positive imbalance makes Vzz more positive, but uneven p orbitals, which aren't counted, often outweigh it.", "The remaining notes are on the crystal's structure and ground state.", "A non-collinear magnetic order, of which none was calculated, is likely to be lower.", "The ground state leaves out spin–orbit coupling, which is strong on Ru, and can change or remove the moments, and with them the order and any gap."]}, "run_times": {"this_property": ["r²SCAN+rVV10 single point with electric field gradients (24 atoms, 72 k-points, spin-polarised): 44 s on 16 vCPUs (Intel Xeon).", "r²SCAN+rVV10 single point (24 atoms, 72 k-points, spin-polarised): 57 s on 16 vCPUs (Intel Xeon).", "Together these used 27 vCPU-minutes."]}}